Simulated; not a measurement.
{"material": "amorphous SiO₂/largely crystalline HfO₂ with an oxide layer of 75% Tc and 25% B", "family": "dipole layers between amorphous silica and largely crystalline hafnia", "design": {"dopant": "B", "codopant": "Tc", "share": 75}, "added_cations_1e14_per_cm2": {"B": 1.81, "Tc": 5.44}, "method": "Learned potentials made this structure. NEP89 quenched the two films, and PET-MAD relaxed them, and then, with every mass set to 25 u, melted the middle of the stack at 5000 K, held it at 3200 K for 4.5 ps, cooled it to 1400 K in 9 ps and then to 100 K, and relaxed it. r²SCAN at 500 eV (PAW, Γ point, dipole correction) then relaxed it for up to 12 steps, towards 0.12 eV/Å. Atoms tagged 0 stayed where the potentials put them, and those tagged 2 moved as one body. The undoped stacks' and crystalline oxides' values were calculated beforehand in the DFT code, with the same PAW files. A threshold shift is the vacuum step of a blank, which is the same stack with a layer of HfO₂, less this stack's. In trials with Tc alone, no chain of bonds joined the silica to the hafnia in 8 of 11 cells. The shift of such a cell is that of two separate faces with the oxide between them, and not of a bonded gate stack.", "check_against_measurements": "This method missed its check: for six elements, differences between mean shifts were 0.32 V off, where 0.25 was allowed and predicting no change gives 0.44. That supports a large change's direction, and not its size. The other quantities are unchecked. No measured shift was compared for B. No measured shift was compared for Tc.", "limits": "There is no silicon channel, gate metal or fixed charge, and the layer was put at the interface by hand. The potentials have no explicit long-range electrostatics. PET-MAD's energies favour large dipoles more than r²SCAN's do, so it probably exaggerates differences between layers. The slab's free faces can set its gap. The melt's height is fixed by an assumed volume for each oxide, which the added thickness mostly repeats.", "note": "This is one small glass. Its step scatters from glass to glass by 0.6 to 1.2 V, depending on the layer, so only the mean of many is a prediction. A state's shares are as the DFT code divides it among the atoms, and another division would give other shares.", "zero_of_the_shifts": "The blank only adds HfO₂ to HfO₂, which should shift nothing, yet its vacuum step lies 0.26 ± 0.05 V from that of the stack with no layer, for an unknown cause. So the zero of these shifts is unsure by about that much, and those from the blank were mostly more negative than the measured ones.", "left_out_of_the_mean_because": "the gap was under 0.2 eV", "r2SCAN": {"vacuum_step_hafnia_less_silica_eV": -2.632, "slab_gap_eV": 0.004, "highest_filled_state_shares": {"O": 0.96, "Si": 0.03, "Hf": 0.0, "Tc": 0.0, "B": 0.0}, "lowest_empty_state_shares": {"O": 0.43, "Si": 0.0, "Hf": 0.02, "Tc": 0.54, "B": 0.01}, "threshold_shift_V": 1.616, "largest_force_left_eV_per_angstrom": 0.193, "dopants": {"B": {"effective_coordination_number": 2.93, "oxygen_bond_angstrom": 1.362, "share_of_its_oxygens_on_Si": 0.0, "share_of_its_oxygens_on_Hf": 0.67}, "Tc": {"effective_coordination_number": 4.08, "oxygen_bond_angstrom": 1.748, "share_of_its_oxygens_on_Si": 0.0, "share_of_its_oxygens_on_Hf": 0.54}}, "Si_O_Si_bridges": 47, "oxygens_on_one_Si": 2, "O_O_bonds": 0}, "structure_from_the_learned_potentials": {"cell_angstrom": [10.5, 10.5, 32.0], "elements": "O Si O O O Si Si Si Si O O Si O O O O Si O O O O O O Si O Si O O O O O Si O O O O Si O O Si O O Si O Si Si O O O Si Si Si Si O Si Si O Si O O O Si Si O O O O O O O O O O Hf O O O Hf Hf Hf O O O Hf O O O O Hf Hf Hf Hf O Hf Hf O O O O O Hf Hf O O O Hf Hf Hf O O O O O O O Hf O O O O O O O Hf O O Hf Hf Hf O O Hf O O O O Hf O O O O O O Hf O O O Tc O O O O O O O O Tc O Tc B O O Tc O O B O Tc O O O Tc O O O O", "tags": "10011101111111000001100011010111011110101011100001010001110100000111000122221112212121111111212211222121222122221112111221121212211122112211221211111111111111111111111111111111", "positions_angstrom": [[4.741, 10.037, 12.197], [4.524, 10.298, 6.114], [1.972, 4.996, 6.66], [3.215, 10.399, 10.16], [3.161, 3.627, 13.68], [3.621, 2.744, 12.387], [3.104, 3.962, 7.23], [10.311, 6.084, 12.742], [5.69, 8.959, 11.425], [10.261, 5.953, 11.122], [8.811, 5.772, 13.263], [0.583, 8.853, 12.154], [2.891, 1.326, 12.487], [7.186, 2.744, 10.487], [4.598, 0.019, 7.752], [3.506, 0.895, 5.45], [0.924, 6.164, 7.125], [7.426, 4.479, 6.507], [9.435, 8.549, 8.824], [0.95, 5.068, 13.275], [7.277, 9.058, 11.689], [1.912, 10.171, 7.055], [0.801, 6.593, 8.694], [9.848, 1.529, 6.458], [0.875, 8.252, 10.675], [7.502, 5.074, 12.623], [3.828, 8.836, 5.889], [7.592, 0.978, 12.356], [4.62, 3.964, 6.563], [0.768, 8.215, 16.852], [4.662, 5.216, 11.101], [0.908, 6.7, 10.252], [3.237, 8.404, 8.408], [5.239, 2.483, 12.31], [6.124, 5.648, 13.265], [3.481, 6.128, 13.412], [3.197, 10.408, 11.809], [7.57, 10.186, 7.707], [7.568, 3.496, 12.974], [2.565, 8.672, 6.934], [9.798, 9.847, 12.16], [9.697, 3.078, 6.864], [6.853, 2.38, 12.042], [5.082, 7.587, 11.928], [4.8, 6.124, 12.454], [2.15, 1.126, 6.333], [9.974, 0.565, 7.771], [9.91, 5.659, 6.741], [6.497, 2.114, 7.094], [3.316, 4.777, 10.296], [7.138, 0.727, 6.523], [8.357, 10.28, 11.557], [8.919, 4.444, 7.212], [8.658, 4.427, 8.831], [4.135, 9.626, 9.036], [7.343, 4.195, 9.768], [5.442, 9.098, 9.821], [2.399, 5.041, 14.015], [6.092, 4.233, 8.709], [2.027, 9.507, 12.48], [2.488, 2.455, 7.229], [8.942, 10.105, 8.589], [6.124, 3.7, 7.166], [1.508, 7.546, 6.451], [8.492, 1.073, 5.678], [7.42, 5.259, 10.995], [8.608, 0.271, 10.043], [2.299, 5.972, 10.664], [3.309, 4.565, 8.695], [6.03, 0.002, 5.578], [0.724, 1.404, 5.601], [2.989, 3.365, 11.015], [3.595, 2.676, 24.732], [5.345, 3.793, 25.013], [0.098, 5.203, 24.531], [5.338, 5.164, 26.482], [8.391, 1.195, 19.232], [5.661, 2.141, 21.306], [7.006, 9.317, 22.115], [7.098, 1.21, 26.122], [7.096, 10.453, 24.541], [6.895, 0.647, 21.445], [1.844, 10.414, 26.494], [7.237, 5.158, 22.171], [7.093, 7.927, 24.723], [8.92, 9.354, 22.861], [1.753, 9.184, 22.921], [0.104, 0.063, 14.657], [1.677, 7.891, 21.143], [3.599, 10.414, 22.464], [2.339, 1.76, 20.03], [0.656, 9.336, 18.474], [3.584, 5.204, 24.531], [1.526, 6.426, 17.162], [8.849, 3.792, 25.016], [8.842, 5.166, 26.483], [1.909, 1.018, 21.857], [1.612, 7.584, 19.181], [8.851, 10.414, 26.493], [5.346, 10.414, 26.496], [5.343, 9.044, 25.023], [3.676, 4.778, 22.189], [3.592, 10.452, 24.539], [4.715, 1.481, 22.821], [0.098, 2.677, 24.734], [3.589, 6.455, 26.117], [1.846, 3.794, 25.019], [0.092, 10.435, 22.381], [0.097, 10.454, 24.535], [0.092, 7.928, 24.726], [5.349, 2.357, 26.542], [1.838, 7.607, 26.546], [9.076, 4.449, 22.782], [7.119, 7.209, 21.943], [5.587, 2.776, 19.002], [3.597, 1.207, 26.122], [4.92, 5.95, 21.234], [0.319, 4.895, 20.552], [5.58, 3.957, 22.739], [1.848, 2.356, 26.55], [5.343, 7.604, 26.544], [2.208, 6.168, 21.996], [4.91, 3.491, 16.445], [7.09, 6.457, 26.112], [9.042, 6.57, 16.439], [7.088, 5.203, 24.527], [4.308, 9.519, 19.33], [8.844, 9.045, 25.019], [0.098, 1.205, 26.123], [6.824, 7.359, 17.916], [9.568, 1.585, 21.809], [6.228, 6.895, 20.015], [7.1, 2.678, 24.729], [8.839, 7.606, 26.543], [8.515, 1.571, 15.654], [10.38, 6.88, 22.303], [1.841, 9.045, 25.02], [3.591, 7.927, 24.732], [0.308, 9.403, 20.651], [3.382, 8.878, 21.006], [1.842, 5.165, 26.493], [8.847, 2.357, 26.549], [3.544, 3.305, 20.852], [0.091, 6.458, 26.116], [10.441, 0.441, 17.466], [9.204, 8.506, 18.619], [1.602, 3.985, 22.857], [9.058, 2.331, 20.228], [5.432, 8.577, 14.84], [4.311, 0.775, 20.382], [9.206, 3.845, 19.193], [6.118, 8.951, 20.194], [5.227, 9.199, 22.952], [0.412, 2.177, 19.829], [0.257, 5.302, 18.191], [3.14, 5.395, 18.159], [4.476, 3.674, 18.031], [3.112, 9.996, 15.145], [10.147, 1.18, 15.827], [10.287, 4.727, 19.293], [7.614, 3.111, 21.09], [5.321, 5.341, 18.588], [8.329, 7.883, 17.217], [0.249, 7.604, 13.151], [4.856, 9.789, 17.358], [4.194, 6.163, 18.53], [7.543, 5.46, 20.259], [0.306, 5.234, 22.432], [2.047, 5.38, 15.558], [2.386, 10.446, 18.919], [3.384, 7.544, 16.431], [4.2, 8.977, 15.897], [4.346, 7.421, 18.941], [0.581, 2.577, 15.651], [8.059, 9.097, 16.094], [3.002, 2.755, 18.224]]}, "structure_after_r2SCAN": {"cell_angstrom": [10.5, 10.5, 32.0], "elements": "O Si O O O Si Si Si Si O O Si O O O O Si O O O O O O Si O Si O O O O O Si O O O O Si O O Si O O Si O Si Si O O O Si Si Si Si O Si Si O Si O O O Si Si O O O O O O O O O O Hf O O O Hf Hf Hf O O O Hf O O O O Hf Hf Hf Hf O Hf Hf O O O O O Hf Hf O O O Hf Hf Hf O O O O O O O Hf O O O O O O O Hf O O Hf Hf Hf O O Hf O O O O Hf O O O O O O Hf O O O Tc O O O O O O O O Tc O Tc B O O Tc O O B O Tc O O O Tc O O O O", "tags": "10011101111111000001100011010111011110101011100001010001110100000111000122221112212121111111212211222121222122221112111221121212211122112211221211111111111111111111111111111111", "positions_angstrom": [[4.79, 9.985, 12.194], [4.524, 10.298, 6.114], [1.972, 4.996, 6.66], [3.231, 10.388, 10.166], [3.336, 3.574, 13.642], [3.706, 2.704, 12.328], [3.104, 3.962, 7.23], [10.477, 6.026, 12.814], [5.752, 8.95, 11.379], [10.478, 5.838, 11.197], [8.961, 5.684, 13.28], [0.628, 8.83, 12.173], [2.954, 1.301, 12.458], [7.251, 2.73, 10.456], [4.598, 0.019, 7.752], [3.506, 0.895, 5.45], [0.924, 6.164, 7.125], [7.426, 4.479, 6.507], [9.435, 8.549, 8.824], [1.122, 5.099, 13.487], [7.339, 9.05, 11.653], [1.912, 10.171, 7.055], [0.801, 6.593, 8.694], [9.848, 1.529, 6.458], [0.824, 8.232, 10.67], [7.633, 5.044, 12.612], [3.828, 8.836, 5.889], [7.66, 0.969, 12.349], [4.62, 3.964, 6.563], [2.106, 8.054, 16.9], [4.786, 5.158, 11.051], [1.003, 6.674, 10.252], [3.237, 8.404, 8.408], [5.311, 2.424, 12.23], [6.261, 5.645, 13.24], [3.634, 6.104, 13.317], [3.251, 10.373, 11.807], [7.57, 10.186, 7.707], [7.636, 3.463, 12.951], [2.565, 8.672, 6.934], [9.851, 9.834, 12.238], [9.697, 3.078, 6.864], [6.921, 2.361, 12.004], [5.209, 7.546, 11.844], [4.954, 6.088, 12.381], [2.15, 1.126, 6.333], [9.974, 0.565, 7.771], [9.91, 5.659, 6.741], [6.497, 2.114, 7.094], [3.396, 4.789, 10.281], [7.138, 0.727, 6.523], [8.425, 10.256, 11.594], [8.919, 4.444, 7.212], [8.658, 4.427, 8.831], [4.135, 9.626, 9.036], [7.356, 4.195, 9.757], [5.474, 9.123, 9.789], [2.656, 4.999, 14.016], [6.092, 4.233, 8.709], [2.089, 9.455, 12.465], [2.488, 2.455, 7.229], [8.942, 10.105, 8.589], [6.124, 3.7, 7.166], [1.508, 7.546, 6.451], [8.492, 1.073, 5.678], [7.521, 5.248, 10.992], [8.722, 0.216, 10.072], [2.457, 6.062, 10.625], [3.309, 4.565, 8.695], [6.03, 0.002, 5.578], [0.724, 1.404, 5.601], [3.027, 3.392, 11.014], [4.979, 2.302, 24.733], [6.729, 3.418, 25.014], [1.482, 4.829, 24.533], [6.722, 4.789, 26.483], [9.77, 0.788, 19.356], [7.02, 1.774, 21.323], [8.391, 8.967, 22.119], [8.482, 0.836, 26.124], [8.48, 10.079, 24.542], [8.27, 0.301, 21.463], [3.228, 10.039, 26.496], [8.532, 4.84, 22.164], [8.477, 7.553, 24.725], [10.306, 9.007, 22.871], [3.127, 8.819, 22.923], [0.678, 0.335, 14.712], [3.031, 7.559, 21.147], [4.985, 10.037, 22.465], [3.713, 1.415, 20.049], [1.961, 9.134, 18.512], [4.968, 4.829, 24.533], [2.762, 6.241, 17.255], [10.233, 3.417, 25.017], [10.226, 4.792, 26.484], [3.297, 0.659, 21.862], [3.0, 7.371, 19.194], [10.235, 10.04, 26.494], [6.73, 10.04, 26.497], [6.727, 8.67, 25.024], [5.061, 4.429, 22.194], [4.976, 10.078, 24.54], [6.094, 1.108, 22.836], [1.482, 2.302, 24.735], [4.973, 6.08, 26.118], [3.23, 3.42, 25.021], [1.468, 10.1, 22.398], [1.481, 10.08, 24.536], [1.476, 7.554, 24.728], [6.733, 1.982, 26.544], [3.222, 7.233, 26.548], [10.43, 4.113, 22.816], [8.532, 6.881, 21.917], [6.942, 2.395, 18.945], [4.981, 0.833, 26.124], [6.429, 5.553, 21.306], [1.55, 4.363, 20.642], [6.935, 3.563, 22.771], [3.232, 1.982, 26.551], [6.727, 7.23, 26.546], [3.591, 5.784, 21.891], [6.23, 3.209, 16.454], [8.474, 6.083, 26.113], [10.416, 6.426, 16.346], [8.472, 4.828, 24.529], [5.658, 9.158, 19.328], [10.228, 8.67, 25.02], [1.482, 0.831, 26.124], [8.178, 6.952, 17.916], [10.947, 1.279, 21.868], [7.63, 6.555, 19.98], [8.484, 2.303, 24.73], [10.223, 7.232, 26.545], [9.391, 1.551, 16.444], [11.765, 6.501, 22.248], [3.225, 8.67, 25.021], [4.975, 7.553, 24.734], [1.641, 9.076, 20.686], [4.755, 8.52, 21.007], [3.226, 4.79, 26.495], [10.231, 1.983, 26.551], [4.952, 2.985, 20.824], [1.475, 6.084, 26.118], [11.675, 0.198, 17.522], [10.504, 8.236, 18.602], [2.992, 3.621, 22.858], [10.436, 1.987, 20.271], [6.428, 8.513, 14.638], [5.685, 0.42, 20.392], [10.56, 3.424, 19.101], [7.473, 8.607, 20.186], [6.613, 8.826, 22.952], [1.775, 1.766, 19.828], [1.452, 5.231, 18.415], [4.473, 5.084, 18.04], [5.81, 3.316, 18.046], [4.094, 9.754, 15.31], [11.019, 1.193, 16.147], [11.507, 4.41, 19.335], [8.97, 2.784, 21.074], [6.632, 4.959, 18.657], [9.62, 7.63, 17.201], [0.328, 7.579, 13.168], [6.052, 9.417, 17.319], [5.526, 5.804, 18.506], [8.98, 5.142, 20.266], [1.634, 4.838, 22.44], [2.667, 5.254, 15.602], [3.733, 10.159, 18.95], [4.626, 7.19, 16.329], [5.292, 8.722, 15.845], [5.699, 7.057, 18.935], [1.401, 2.625, 16.056], [9.22, 8.875, 16.158], [4.333, 2.412, 18.197]]}, "run_times": ["melt and quench of 2 cells with the learned potential PET-MAD, 64 runs (176 atoms): 3,810 to 7,221 s each on 4 vCPUs (AMD EPYC).", "r²SCAN relaxation, 127 runs (176 atoms): 197 to 989 s each on 16 vCPUs (AMD EPYC, Intel Xeon).", "HSE06 single point, 3 runs (176 atoms): 1,290 to 1,454 s each on 16 vCPUs (AMD EPYC, Intel Xeon)."]}